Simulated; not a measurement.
{"what": "Modifying a surface, as before an etch: added Br, on bare Pd(111)", "coverage": "3 Br atoms in the cell, which is 3.8 per nm², or 1/4 for each (1×1) cell of the unreconstructed face", "series": "The coverage changes, through 1, 3, 4, 6, 9 and 12 in the cell.", "method": "Plane-wave PAW DFT in our DFT code, with a smooth cutoff centred on 570 eV, a shifted 4×4 mesh, a dipole correction, and Gaussian smearing of 0.2 eV, extrapolated to zero. Slabs and gases were relaxed in r²SCAN+rVV10. RPBE and rev-vdW-DF2 are single points on the r²SCAN+rVV10 structures and lattice, and of those only rev-vdW-DF2 has dispersion. The cell keeps the untreated lattice, so a modified layer can be strained. Energies have no zero-point, thermal or spin–orbit terms, and none is a barrier. Each slab's energy had a search for lower electronic states, spin-polarised ones included. Each gas is the lowest of a few shapes, in each functional's own lowest spin, which needn't be the measured ground state.", "starting_surface": "Pd₆₀, over 78.6 Å². The slab was cut from the bulk crystal, with 5 atomic layers. The lowest 2 are held at the bulk's places.", "search": "Basin hopping with short anneals, on the learned potentials PET-MAD-XS and PET-MAD-S (1.6), which have no spin, tried 9,638 structures, with the added atoms on the surface, in its bonds and beneath it. The lowest structures with other added elements were also tried here, first on a learned potential. The surface's own atoms could move, but none was added or lost. A structure didn't count if a molecule had come off, if two like added atoms had bonded, if one lay among the held atoms, or if it stood over 6 Å above the starting top. DFT calculated 12 of them and relaxed 4, with PET-MAD-S choosing the optimiser's steps. The lowest in this cell needn't be the real surface's form, nor one that it can reach.", "known_errors": "This kind's check against measurements passed for structures, and missed for energies and levels. In r²SCAN+rVV10, 25 bond lengths of adatoms on metals, Si and Ge were off by a mean 1.3% (0.03 Å), and the commonest site was right in all 30 layers, though for I on Ni(100) the lowest structure was a rebuilt one, and not the measured overlayer. It overbound H, O, Cl and I on metals by a mean 12% of the bond to the free atom (0.41 eV in 14 cases, against a mark of 8%), and by 28% in the four with a halogen. On those 14, rev-vdW-DF2 erred by 12% and RPBE by 5%. They take the lowest calculated coverage, which can be below the measured one. In r²SCAN+rVV10, eight changes of a work function, ionisation energy or electron affinity were off by a mean 38% (0.51 eV, against a mark of 25%), and 11 of 12 measured signs were right. The largest error was 87% (2.6 eV), for O on diamond, where the search found a rebuilt layer that the real surface needn't have. Against nine measured enthalpies of reactions among main-group gases, the bare electronic energies were off by a mean 2% (0.16 eV) in r²SCAN+rVV10, 8% in RPBE, 5% in rev-vdW-DF2 and 2% in HSE06. Against four of tungsten's fluorides, which also lack spin–orbit coupling, r²SCAN+rVV10 overbound by a mean 7% (0.9 eV). Removal energies haven't been checked against measurements, and aren't etch rates. They can jump by several eV between coverages, with how well the hole heals. Of about 1,600 whose remaining atoms another calculation also reached, a fifth were over 10% lower with the rest in its lowest known form. RPBE's removal energies can be far below the others'. In one test each on Si, TiN and HfO₂, relaxing the slabs in RPBE at its own volume raised them by 1, 5 and 19% (up to 0.65 eV), which closed under a fifth of that difference. A second search, twice as hard and from another seed, ended over 0.05 eV a cell above or below the first in 3 of 78 plain overlayers, and in 33 of 76 rebuilt layers. Those 33 differed by a median 3% of the mean reaction energy (0.04 eV), and four by over 10%. On the same structures and one k-point, VASP differed from our DFT code by a mean 0.7% in both 173 reaction energies (0.01 eV) and 100 removal energies (0.03 eV).", "doubts": ["Some of these results are doubtful; see the notes after them."], "lowest_structure_in_r²SCAN+rVV10": "The added atoms lie on the surface, and break none of its back bonds.", "reaction_energies_eV (negative is downhill)": [{"reaction": "1/2 Br₂(g) → Br(surface)", "mean_from_the_starting_surface": {"r²SCAN+rVV10": -2.13, "RPBE": -1.27, "rev-vdW-DF2": -1.84}, "methods_on_its_sign": "they agree", "mean_from_1_to_3_in_the_cell": {"r²SCAN+rVV10": -2.12, "RPBE": -1.25, "rev-vdW-DF2": -1.82}}, {"reaction": "Br(g) → Br(surface)", "mean_from_the_starting_surface": {"r²SCAN+rVV10": -3.3, "RPBE": -2.38, "rev-vdW-DF2": -3.08}, "methods_on_its_sign": "they agree"}, {"reaction": "HBr(g) → Br(surface) + 1/2 H₂(g)", "mean_from_the_starting_surface": {"r²SCAN+rVV10": -1.61, "RPBE": -0.79, "rev-vdW-DF2": -1.4}, "methods_on_its_sign": "they agree"}], "taking_off_an_atom": {"about": "The energy to take one atom of the surface into the gas, alone or with ligands from within 5 Å. PET-MAD-S ranked up to 12 unlike atoms that have enough within that reach, mostly with only their own and the nearest others, and DFT relaxed what the easiest of those left behind. That had no further search, so each value is an upper bound on its reaction's energy in this cell. A lone atom was taken from a modified site. Bonds and moves are net changes, since a like atom can drop into the hole. Only these products were tried.", "from_this_surface": [{"leaves_as": "Pd(g)", "its_unpaired_electrons_in_r²SCAN+rVV10": 0, "energy_eV": {"r²SCAN+rVV10": 5.27, "RPBE": 3.63, "rev-vdW-DF2": 4.75}, "methods_on_the_sign": "they agree", "bonds_cut": {"Pd–Pd": 9, "Pd–Br": 1}, "atoms_tried": 1, "largest_move_of_the_rest_Å": 0.79, "doubts": ["Some of these results are doubtful; see the notes after them."], "notes_on_the_results": {"doubts": ["It's magnetic in r²SCAN+rVV10 (23.3 μB over all atoms) but hardly or not at all in RPBE, so that may be r²SCAN's known excess of magnetism.", "In r²SCAN+rVV10 the program warned of: unconfirmed state.", "In RPBE the program warned of: unconfirmed state.", "In rev-vdW-DF2 the program warned of: unconfirmed state."]}}, {"leaves_as": "PdBr₂(g)", "its_unpaired_electrons_in_r²SCAN+rVV10": 2, "energy_eV": {"r²SCAN+rVV10": 6.36, "RPBE": 3.69, "rev-vdW-DF2": 5.67}, "methods_on_the_sign": "they agree", "bonds_cut": {"Pd–Pd": 9, "Pd–Br": 6}, "its_ligands": "It had none of its 2 ligands, and took 2 from other atoms.", "atoms_tried": 2, "largest_move_of_the_rest_Å": 0.13, "doubts": ["Some of these results are doubtful; see the notes after them."], "notes_on_the_results": {"doubts": ["It's magnetic in r²SCAN+rVV10 (23.5 μB over all atoms) but hardly or not at all in RPBE, so that may be r²SCAN's known excess of magnetism.", "In r²SCAN+rVV10 the program warned of: unconfirmed state.", "In RPBE the program warned of: unconfirmed state.", "In rev-vdW-DF2 the program warned of: unconfirmed state."]}}], "from_the_starting_surface": [{"leaves_as": "Pd(g)", "its_unpaired_electrons_in_r²SCAN+rVV10": 0, "energy_eV": {"r²SCAN+rVV10": 5.48, "RPBE": 3.9, "rev-vdW-DF2": 4.99}, "methods_on_the_sign": "they agree", "bonds_cut": {"Pd–Pd": 9}, "atoms_tried": 1, "largest_move_of_the_rest_Å": 0.06, "doubts": ["Some of these results are doubtful; see the notes after them."], "notes_on_the_results": {"doubts": ["It's magnetic in r²SCAN+rVV10 (23.8 μB over all atoms) but hardly or not at all in RPBE, so that may be r²SCAN's known excess of magnetism.", "In r²SCAN+rVV10 the program warned of: unconfirmed state.", "In RPBE the program warned of: unconfirmed state.", "In rev-vdW-DF2 the program warned of: unconfirmed state."]}}]}, "the_modified_layer": {"about": "All in r²SCAN+rVV10, as means over each group. For the surface's own atoms, two numbers are the values before and after the modification. Bonds are judged by distance. A back bond joins two of the starting surface's atoms, other than H and terminal groups, and counts as broken once it's 25% longer or another atom has gone into it. ICOHP (more negative for a stronger covalent bond, and not a bond energy) and the bond order ICOBI come from our DFT code's own, still provisional projection, and compare only between bonds of the same elements. Bader's charges are left out where their basins are in doubt. Löwdin's depend on the projection, and show only trends.", "added_atoms": [{"atoms": "3 Br, bonded to 3 Pd, in an fcc hollow", "height_over_those_Å": 1.98, "Bader_charge_e": -0.28, "Löwdin_charge_e": -0.2, "Br–Pd": {"length_Å": 2.559, "ICOHP_eV": -1.56, "ICOBI": 0.25}}], "lowest_and_highest_added_atom_over_the_starting_top_Å": [2.0, 2.0], "mean_distance_to_the_nearest_like_added_atom_Å": {"Br": 5.5}, "the_surface's_atoms": [{"atoms": "9 Pd, bonded to 1 Br of the added atoms", "rise_Å": 0.02, "Bader_charge_e": [-0.04, 0.07], "change_of_Löwdin_charge_e": 0.11, "size_of_the_Hirshfeld_moment_μB": [0.35, 0.37], "back_bonds_an_atom": {"before": 9.0, "kept": 9.0}, "kept_back_bonds": {"to": "Pd", "length_Å": [2.754, 2.753], "ICOHP_eV": [-0.91, -0.86], "ICOBI": [0.171, 0.152]}}], "broken_back_bonds_in_the_cell": 0, "the_cell's_net_and_summed_absolute_moments_μB": {"before": [24.22, 24.2], "after": [24.1, 24.2]}}, "levels_eV": {"work_function_before_and_after": {"r²SCAN+rVV10": [5.26, 5.29], "RPBE": [5.03, 5.01], "rev-vdW-DF2": [5.5, 5.33]}, "its_change": {"r²SCAN+rVV10": 0.04, "RPBE": -0.01, "rev-vdW-DF2": -0.18}}, "other_structures": {"others_that_r²SCAN+rVV10_relaxed_to_within_0.01_to_0.2_eV_a_cell": 2, "some_with_other_sites_or_bonds (which needn't be the next lowest)": [{"r²SCAN+rVV10_energy_above_this_one_eV_a_cell": 0.39, "added_atoms": "3 Br bonded to 3 Pd. Broken bonds of the surface's own: 12. New ones: 12."}]}, "structure": {"about": "Relaxed in r²SCAN+rVV10, in Cartesian Å, and without its 36 deepest atoms.", "cell": [[9.529, 0.0, 0.0], [-4.765, 8.253, 0.0], [0.0, 0.0, 28.0]], "added": ["Br 2.38 4.13 12.98", "Br 7.15 1.38 12.98", "Br -2.38 6.88 12.98"], "others": ["Pd 1.57 2.73 11.00", "Pd 6.34 2.78 11.00", "Pd 6.34 5.48 11.00", "Pd 1.57 0.02 11.00", "Pd -0.77 6.88 11.00", "Pd 1.57 8.23 11.00", "Pd 1.57 5.53 10.99", "Pd -0.77 1.38 10.99", "Pd 4.00 4.13 10.99", "Pd -0.79 4.13 10.96", "Pd 3.97 1.38 10.96", "Pd 3.97 6.88 10.96", "Pd 0.79 1.37 8.79", "Pd 0.79 6.88 8.79", "Pd 5.56 4.13 8.79", "Pd 7.94 2.75 8.72", "Pd -1.59 5.50 8.72", "Pd -1.59 8.25 8.72", "Pd 0.80 4.13 8.72", "Pd 5.56 1.38 8.72", "Pd 3.18 2.75 8.72", "Pd -3.97 6.88 8.72", "Pd 3.18 5.50 8.72", "Pd 7.94 0.00 8.72"]}, "notes_on_the_results": {"doubts": ["It's magnetic in r²SCAN+rVV10 (24.2 μB over all atoms) but hardly or not at all in RPBE, so that may be r²SCAN's known excess of magnetism.", "In r²SCAN+rVV10 the program warned of: unconfirmed state.", "In RPBE the program warned of: unconfirmed state.", "In rev-vdW-DF2 the program warned of: unconfirmed state.", "Of the starting surface: It's magnetic in r²SCAN+rVV10 (24.2 μB over all atoms) but hardly or not at all in RPBE, so that may be r²SCAN's known excess of magnetism."]}, "run_times": ["r²SCAN+rVV10 relaxation of the starting surface in our DFT code, with other functionals' single points (60 atoms): 1,795 s on 16 vCPUs (AMD EPYC).", "r²SCAN+rVV10 relaxations of a gas in our DFT code, with other functionals' single points, 6 runs (1 to 3 atoms): 29 to 2,211 s each on 8 vCPUs (AMD EPYC, Intel Xeon).", "relaxations with the treatment undone, on the learned potential PET-MAD-S (1.6): 20 s on 32 vCPUs (Intel Xeon 6975P-C).", "r²SCAN+rVV10 relaxations of the surfaces that products leave behind, in our DFT code, with other functionals' single points, 2 runs (59 to 62 atoms): 1,076 to 3,846 s each on 32 vCPUs (AMD EPYC, Intel Xeon).", "basin hopping on the learned potentials PET-MAD-XS and PET-MAD-S (1.6), 2 runs (63 atoms): 594 to 642 s each on 16 vCPUs (AMD EPYC, Intel Xeon).", "r²SCAN+rVV10 relaxations of a coverage's candidates in our DFT code, with other functionals' single points (63 atoms): 4,433 s on 32 vCPUs (Intel Xeon).", "relaxations with a learned potential, and not DFT, 2 runs (63 atoms): 1 s each on one shared H100."]}